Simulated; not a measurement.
{"material": "amorphous Sb₃₃Ge₃₁Te₃₆", "nominal_atomic_percent": {"Ge": 31.0, "Sb": 33.0, "Te": 36.0}, "how_its_cells_were_made": "A learned potential (a NEP) cooled 6 melts of about 100 atoms (starting temperature 1200 K) at 0.7 to 2.1 K/ps, under 0.3 GPa, and another, PET-MAD, annealed them. VASP, in r²SCAN+rVV10 without spin, then relaxed each glass's atoms and volume at 0 K. The melts were cooled under a load, which was chosen to bring six trial glasses near their measured densities. So fast a quench leaves more disorder than a real glass has, and the composition may really crystallise or unmix.", "cell": "Number 6 of 6. One cell's values scatter about the glass's.", "atoms_in_the_cell": {"Ge": 32, "Sb": 34, "Te": 37}, "structure": {"method": "A learned potential's quench, last relaxed in r²SCAN+rVV10 by our DFT code.", "cubic_cell_side_angstrom": 14.744, "positions_angstrom": {"Ge": [[10.73, 0.26, 11.1], [10.23, 4.14, 6.86], [1.17, 12.19, 1.31], [6.91, 6.09, 0.92], [4.69, 6.65, 5.76], [6.83, 12.84, 6.06], [3.89, 10.65, 6.54], [5.65, 0.29, 0.17], [9.14, 2.66, 8.51], [5.65, 10.7, 0.57], [9.71, 7.82, 8.09], [14.02, 13.07, 8.3], [4.62, 3.23, 12.68], [2.69, 13.18, 13.7], [8.71, 13.68, 7.67], [8.15, 10.09, 0.32], [13.42, 6.58, 7.46], [12.71, 14.39, 2.48], [9.3, 7.63, 5.67], [7.35, 2.26, 5.44], [10.18, 11.64, 0.41], [4.82, 7.0, 1.78], [6.36, 5.79, 7.42], [3.95, 10.03, 4.11], [4.23, 8.74, 0.08], [11.23, 5.92, 8.26], [12.77, 4.62, 12.78], [4.9, 11.77, 2.68], [11.83, 4.68, 10.33], [1.72, 9.41, 3.27], [5.43, 8.08, 3.91], [14.16, 6.93, 12.99]], "Sb": [[12.56, 10.91, 14.0], [2.59, 6.41, 9.1], [9.5, 11.6, 11.62], [13.5, 9.5, 10.09], [13.43, 2.55, 9.55], [1.75, 1.37, 0.32], [3.03, 10.8, 9.51], [1.63, 9.44, 0.57], [11.41, 3.85, 2.78], [14.56, 6.8, 9.85], [7.79, 9.29, 4.22], [7.53, 0.26, 2.09], [4.53, 14.21, 6.59], [0.81, 0.81, 5.91], [8.85, 3.35, 14.07], [2.18, 3.86, 7.81], [3.13, 13.78, 2.51], [2.71, 8.09, 6.81], [14.45, 11.13, 3.44], [3.04, 5.0, 2.22], [13.36, 8.71, 5.78], [1.32, 8.87, 12.17], [14.35, 4.33, 2.76], [7.34, 12.45, 3.41], [3.83, 13.57, 9.32], [0.06, 3.68, 14.67], [4.27, 2.74, 0.66], [0.92, 7.3, 4.68], [2.24, 13.12, 5.19], [10.69, 10.1, 9.13], [4.12, 7.89, 12.29], [12.51, 9.61, 1.86], [11.63, 2.42, 5.32], [6.84, 1.38, 7.98]], "Te": [[10.42, 11.67, 6.85], [11.47, 7.02, 4.32], [6.58, 10.28, 6.84], [7.6, 12.99, 10.08], [6.94, 5.42, 13.15], [5.48, 1.16, 3.81], [11.92, 8.3, 12.31], [2.21, 5.36, 13.97], [1.42, 11.74, 11.79], [9.45, 0.62, 4.92], [12.86, 1.8, 12.23], [12.53, 12.95, 10.49], [0.35, 1.61, 3.16], [14.36, 4.32, 6.47], [2.73, 0.93, 12.42], [7.43, 7.28, 9.24], [10.92, 5.41, 14.43], [4.12, 4.29, 4.88], [14.19, 7.35, 0.96], [10.99, 0.83, 8.51], [13.19, 13.97, 5.95], [11.41, 1.59, 1.06], [9.37, 3.82, 10.82], [10.91, 12.22, 2.82], [5.36, 3.78, 8.84], [8.3, 9.17, 12.63], [1.21, 3.66, 10.56], [9.09, 13.58, 13.87], [8.18, 5.2, 5.51], [0.35, 10.78, 7.64], [6.66, 1.38, 12.7], [1.23, 14.7, 9.04], [13.9, 13.54, 0.11], [5.36, 12.67, 13.52], [8.81, 7.85, 1.59], [7.65, 3.8, 1.91], [5.32, 10.2, 11.11]]}}, "density": {"method": "The volume that VASP's r²SCAN+rVV10 gave after the learned potential's quench.", "known_error": "It was about 4% under the measured density in 32 chalcogenide glasses and films.", "g_per_cm3": 5.79}, "thermal_conductivity": {"method": "Calculated by the harmonic theory of Allen and Feldman, in r²SCAN+rVV10 without spin, by our plane-wave PAW DFT code. That relaxed the cell's atoms again at its volume, to 0.003 eV/Å, and found its force constants by perturbation theory, at 300 eV and Γ. They were interpolated to 4×4×4 wavevectors. The long-ranged forces of the Born charges are left out in this cell, where the filled and empty levels at that k-point, which may be a defect's, lie within 0.5 eV, and the levels there are smeared by 0.05 eV. A mode's diffusivity sums its couplings to the others by the heat flux, and we gave that sum's delta function a Gaussian's standard deviation of 0.3 meV, which is four spacings of the lower half of the modes. The modes have Bose–Einstein statistics, and the structure is frozen at every temperature. Anharmonicity, the long free paths of sound waves, any electrons' heat and a film's interfaces are left out.", "known_error": "It usually reads low, and it failed its check on changes. For about 35 chalcogenide glasses and films at room temperature, it gave a median of about 0.75 of the measured value, and 0.6 to 1.15 for eight in ten. Most bulk selenides read about 0.7, as did Ge₂Sb₂Te₅, the best-measured film, while one laboratory's films and two Te-rich glasses mostly read high. It followed the changes among bulk Ge–Ga–Se glasses, but among like tellurides it did worse than assuming none. Other temperatures are unchecked, and many such glasses soften or crystallise below 600 K.", "cautions": ["Some of these results are doubtful; see the notes after them."], "at_300_k_w_per_m_k": 0.168, "along_x_y_and_z_at_300_k_w_per_m_k": [0.174, 0.166, 0.165], "by_temperature_w_per_m_k": {"100 K": 0.157, "150 K": 0.164, "200 K": 0.166, "250 K": 0.167, "300 K": 0.168, "400 K": 0.169, "500 K": 0.169, "600 K": 0.169}, "notes_on_the_results": {"cautions": ["In this cell, some interpolated modes away from Γ are imaginary, and are left out."]}}, "notes_on_the_results": {"remarks": ["1 of the 6 melts showed Bragg peaks at first, and ended amorphous only when cooled again, faster."]}, "run_times": ["r²SCAN+rVV10 relaxation, perturbation theory and Allen–Feldman sums in our DFT code (103 atoms): 2,950 s on 16 vCPUs (AMD EPYC)."]}